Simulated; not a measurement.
{"formula": "SrPbO3", "space_group": "Pnma", "property": "an insulator's quasiparticle gap, as photoemission measures it", "method": {"name": "G₀W₀, starting from the crystal as relaxed in r²SCAN", "program": "dft", "settings": {"start": "HSE06"}, "as_run": ["G₀W₀ from HSE06, by the DFT code, on the structure that r²SCAN relaxed in the DFT code, with the screening's full dependence on frequency and without spin–orbit coupling or phonons."], "by_quantity": ["band gap, least direct gap: G₀W₀ from HSE06"], "in_general": "One step of many-body perturbation theory corrects a starting functional's band edges for screened exchange and correlation. Excitons, phonons and spin–orbit coupling, which usually lower absorption edges, are left out. Started from r²SCAN it averaged 0.1 eV above 24 simple solids' measured gaps, and started from HSE06 0.3, scattering by 0.2. From r²SCAN, shallow filled d levels left gaps too narrow, by 1.4 eV in CuCl and 0.5 in ZnO, probably partly because our basis is incomplete. The DFT code calculates the quasiparticle levels. Our own scripts extrapolate them in plane waves and k-points, interpolate the corrections onto the crystal's denser bands, and for heavy atoms may estimate spin–orbit coupling from its effect in r²SCAN."}, "notes": ["G₀W₀ from HSE06, by the DFT code, on the structure that r²SCAN relaxed in the DFT code, with the screening's full dependence on frequency and without spin–orbit coupling or phonons."], "values": {"band_gap_by_G₀W₀_from_HSE06_in_eV": 1.78, "least_direct_gap_by_G₀W₀_from_HSE06_in_eV": 1.78, "excess_of_the_least_direct_gap_over_the_band_gap_by_G₀W₀_from_HSE06_in_eV": 0}, "structure": {"cell": {"a": 6.013, "b": 8.355, "c": 5.876}, "sites": [["Sr", "4c", 0.0491, 0.25, 0.4875], ["Pb", "4a", 0, 0, 0], ["O", "4c", 0.4639, 0.25, 0.597], ["O", "8d", 0.2045, 0.5511, 0.7016]], "relaxed_in": "r²SCAN", "starting_structure": "a measured one from the Crystallography Open Database"}, "notes_on_the_results": {"notes": ["Band gap by G₀W₀: 1.78 eV, direct, at Γ. Other k-points, in another valley or along a flat band, lie so near an edge in energy that whether the gap is direct is too close to tell. Taken at face value, the valence band is 0.03 eV lower at a point near k = (0, 0.33, 0) than at Γ. Here k is in the reciprocal axes of the conventional cell.", "In HSE06, G₀W₀'s two edge states lie 1.38 eV apart. With bare exact exchange in place of HSE06's exchange and correlation they would lie 6.0 eV apart, so screening takes back 4.2 eV. The quasiparticles' weights Z are 0.76 at the top and 0.79 at the bottom.", "Convergence: 54 k-points, with the screening and the empty bands cut off at 100 eV, give an unconverged 1.74 eV. Extrapolating the mesh, from 27 and 54 points, changes that by −0.01 eV. Extrapolating the basis, by runs with harder PAW files and cutoffs of up to 260 eV on a coarser mesh, from r²SCAN, and by a remainder that is fitted to higher cutoffs in small cells, changes it by +0.05 eV. The numerical error is about ±0.06 eV, mostly from the basis.", "Spin–orbit coupling changes r²SCAN's gap by under 0.02 eV."], "on_the_method": {"caveats": ["The numerical error is about ±0.06 eV, mostly from the basis."], "uncertainty_of_the_calculation": {"band gap": "0.06 eV"}}}, "run_times": {"this_calculation": ["G₀W₀@HSE06 quasiparticle energies with their ground state (20 atoms, 3×3×3 k-mesh, 754 bands, 100 eV screening cutoff): 1.8 min on 16 vCPUs (Intel Xeon).", "G₀W₀@HSE06 quasiparticle energies with their ground state (20 atoms, 54 k-points, 754 bands, 100 eV screening cutoff): 62 s on 60 vCPUs (AMD EPYC).", "G₀W₀@r²SCAN quasiparticle energies with their ground state, 3 runs (20 atoms, 2 k-points): from 13 s (754 bands, 100 eV screening cutoff) to 50 s (1,521 bands, 165 eV screening cutoff) on 4 vCPUs (Intel Xeon), summing to 89 s.", "G₀W₀@r²SCAN quasiparticle energies with their ground state (20 atoms, 2 k-points, 2,910 bands, 260 eV screening cutoff): 1.9 min on 16 vCPUs (Intel Xeon).", "r²SCAN single point with band energies (20 atoms, 36 k-points, bands at 14 k-points): 15 s on 4 vCPUs (Intel Xeon).", "r²SCAN+SOC single point with band energies (20 atoms, 36 k-points, with a search for the band edges over many further k-points): 23 s on 16 vCPUs (AMD EPYC).", "Together these used 2.2 vCPU-hours."]}}